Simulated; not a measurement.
{"material": "amorphous SiO₂/largely crystalline HfO₂ with an oxide layer of U, at 3.6×10¹⁴ cations/cm²", "family": "thinner and thicker dipole layers between amorphous silica and largely crystalline hafnia", "design": {"dopant": "U", "codopant": null, "share": 50, "cations": 4}, "added_cations_1e14_per_cm2": {"U": 3.63}, "method": "Learned potentials made this structure. NEP89 quenched the two films, and PET-MAD relaxed them, and then, with every mass set to 25 u, melted the middle of the stack at 5000 K, held it at 3200 K for 4.5 ps, cooled it to 1400 K in 9 ps and then to 100 K, and relaxed it. r²SCAN at 500 eV (PAW, Γ point, dipole correction) then relaxed it for up to 12 steps, towards 0.12 eV/Å. Atoms tagged 0 stayed where the potentials put them, and those tagged 2 moved as one body. The undoped stacks' and crystalline oxides' values were calculated beforehand in the DFT code, with the same PAW files. A threshold shift is the vacuum step of a blank, which is the same stack with a layer of HfO₂, less this stack's. The blank's layer has as many cations as this one. What HSE06 adds to the blank is taken from a blank with eight. No cell was tested for whether bonds still join the silica to the hafnia.", "check_against_measurements": "At this dose the method failed its check. With La, Al and Y, mean shifts from the blank were 0.165 V off, where predicting no shift gives 0.166, though the three came out in the measured order. From the stack with no layer, which wasn't the check's zero, they were 0.05 V off. The measured values were interpolated or scaled from other doses, and the other elements and quantities are unchecked at this one. No measured shift was compared for U.", "limits": "There is no silicon channel, gate metal or fixed charge, and the layer was put at the interface by hand. The potentials have no explicit long-range electrostatics. PET-MAD's energies favour large dipoles more than r²SCAN's do, so it probably exaggerates differences between layers. The slab's free faces can set its gap. The melt's height is fixed by an assumed volume for each oxide, which the added thickness mostly repeats.", "note": "This is one small glass. Its step scatters from glass to glass by 0.6 to 1.2 V, depending on the layer, so only the mean of many is a prediction. A state's shares are as the DFT code divides it among the atoms, and another division would give other shares.", "zero_of_the_shifts": "The blank only adds HfO₂ to HfO₂, which should shift nothing, yet its vacuum step lies 0.21 ± 0.05 V from that of the stack with no layer, for an unknown cause. So the zero of these shifts is unsure by about that much, and those from the blank were mostly more negative than the measured ones.", "threshold_shift_of_all_cells_V": {"mean": -0.295, "standard_error": 0.068, "cells": 122, "mean_from_the_stack_with_no_layer": -0.094}, "r2SCAN": {"vacuum_step_hafnia_less_silica_eV": -1.546, "slab_gap_eV": 1.765, "highest_filled_state_shares": {"O": 0.96, "Si": 0.0, "Hf": 0.04, "U": 0.0}, "lowest_empty_state_shares": {"O": 0.09, "Si": 0.0, "Hf": 0.0, "U": 0.9}, "threshold_shift_V": -0.156, "largest_force_left_eV_per_angstrom": 0.099, "dopants": {"U": {"effective_coordination_number": 3.97, "oxygen_bond_angstrom": 1.971, "share_of_its_oxygens_on_Si": 0.35, "share_of_its_oxygens_on_Hf": 0.55}}, "Si_O_Si_bridges": 42, "oxygens_on_one_Si": 12, "O_O_bonds": 0}, "structure_from_the_learned_potentials": {"cell_angstrom": [10.5, 10.5, 28.0], "elements": "O Si Si O O Si Si O O Si O O Si O O O O O Si O O O O O O O O O Si O O Si O O O Si Si O O O Si O O O Si O O Si O O Si Si Si O Si O O O O Si O O Si Si Si O Si Si O O O O O O Hf O Hf Hf O O O O Hf Hf O Hf O O O O O O Hf Hf O O Hf Hf O O Hf O O Hf Hf O O O O Hf Hf O O Hf O O Hf O O O O O Hf O O Hf O Hf O Hf O O O O Hf O O O Hf O O O O Hf O O U O O O O O O O U O O U U O", "tags": "0111010000010110100011110101010100000000111101111010001110010101110110011122112221212211122212112211221222211112112111221212121112222212112211211111111111111111", "positions_angstrom": [[0.079, 10.281, 7.423], [9.859, 2.622, 10.062], [5.765, 6.216, 9.777], [0.658, 3.498, 9.534], [1.404, 2.57, 7.219], [6.992, 3.487, 8.839], [5.028, 10.358, 6.787], [2.867, 2.865, 5.109], [10.083, 4.404, 7.442], [9.795, 4.608, 5.831], [2.537, 8.238, 8.191], [8.453, 3.236, 9.527], [1.362, 2.436, 5.597], [9.292, 9.333, 14.492], [0.354, 1.355, 13.946], [9.0, 10.304, 5.263], [6.111, 7.826, 9.423], [5.268, 10.115, 8.366], [1.043, 3.939, 8.019], [8.203, 4.44, 5.48], [8.161, 9.455, 9.021], [8.246, 1.247, 13.325], [1.482, 4.679, 14.635], [0.267, 9.012, 9.706], [4.459, 1.349, 6.483], [9.72, 10.272, 11.926], [0.972, 0.906, 5.207], [10.417, 7.621, 11.916], [0.024, 10.211, 5.785], [9.652, 3.595, 19.238], [4.045, 9.175, 6.254], [5.416, 1.39, 10.619], [6.815, 3.069, 7.263], [0.403, 8.743, 5.264], [2.076, 5.134, 7.624], [9.358, 0.05, 8.475], [3.682, 5.298, 7.846], [0.218, 3.483, 5.07], [10.279, 6.094, 5.381], [7.656, 1.917, 5.144], [1.093, 6.496, 11.601], [1.694, 9.558, 11.819], [5.456, 10.451, 13.651], [0.613, 7.503, 15.633], [0.621, 7.326, 6.004], [4.246, 5.647, 9.359], [2.947, 1.435, 16.357], [6.512, 9.442, 9.327], [6.406, 0.03, 10.601], [2.228, 7.192, 5.793], [4.214, 2.641, 13.077], [4.264, 2.882, 5.955], [7.805, 0.562, 6.009], [8.265, 0.832, 7.554], [9.752, 1.239, 12.742], [5.918, 2.466, 9.523], [6.702, 5.093, 9.002], [6.435, 10.212, 6.004], [4.238, 3.925, 7.212], [9.548, 7.992, 15.321], [4.31, 6.599, 7.092], [1.389, 6.717, 10.013], [3.308, 7.849, 6.802], [2.036, 4.934, 13.139], [1.108, 7.857, 8.865], [9.954, 1.098, 9.52], [7.058, 3.302, 5.692], [0.223, 9.161, 11.362], [2.332, 6.534, 12.718], [5.545, 3.432, 5.075], [0.199, 7.421, 7.588], [9.979, 2.428, 11.663], [3.352, 3.632, 19.148], [6.942, 8.97, 18.387], [4.162, 3.754, 21.404], [0.28, 3.757, 22.878], [3.438, 5.632, 18.279], [8.194, 10.444, 17.518], [5.577, 5.509, 20.921], [3.047, 5.504, 21.116], [2.721, 0.253, 22.927], [4.41, 7.137, 19.206], [6.825, 2.003, 22.504], [4.73, 0.476, 15.488], [8.299, 5.504, 21.116], [6.826, 9.002, 22.504], [4.244, 0.259, 19.259], [1.494, 5.179, 18.305], [3.959, 0.695, 10.643], [7.971, 7.252, 22.928], [5.53, 3.757, 22.876], [5.574, 2.007, 20.919], [0.871, 5.502, 16.334], [1.576, 9.002, 22.506], [3.318, 3.976, 12.85], [9.477, 5.366, 16.92], [1.576, 5.503, 22.507], [4.163, 7.254, 21.405], [6.84, 10.429, 15.814], [9.489, 1.252, 16.516], [1.576, 2.003, 22.504], [0.28, 0.257, 22.878], [7.679, 1.667, 18.217], [9.413, 3.754, 21.404], [9.412, 7.256, 21.404], [0.279, 7.258, 22.88], [0.325, 2.008, 20.921], [8.842, 6.726, 14.597], [9.597, 10.355, 19.07], [1.019, 9.97, 18.888], [3.81, 1.873, 18.161], [3.048, 9.003, 21.116], [3.16, 1.363, 13.125], [0.865, 1.364, 15.851], [7.971, 0.253, 22.927], [0.608, 3.174, 16.988], [5.041, 8.981, 18.715], [6.114, 5.259, 14.5], [2.721, 7.251, 22.929], [3.048, 2.006, 21.115], [9.184, 7.048, 19.193], [8.298, 9.004, 21.116], [2.424, 8.586, 16.315], [2.722, 3.753, 22.93], [8.196, 4.715, 12.622], [9.412, 0.255, 21.403], [1.754, 1.352, 18.708], [8.783, 3.103, 17.422], [6.464, 6.666, 16.813], [4.161, 0.255, 21.403], [5.529, 0.258, 22.877], [0.327, 5.508, 20.922], [8.298, 2.005, 21.114], [5.529, 7.257, 22.88], [1.068, 3.275, 19.03], [0.326, 9.007, 20.92], [2.252, 8.546, 18.355], [4.296, 8.443, 11.857], [6.826, 5.503, 22.506], [5.576, 9.007, 20.921], [4.343, 4.501, 16.898], [7.764, 3.22, 15.58], [7.972, 3.753, 22.929], [7.476, 10.08, 13.953], [2.754, 6.565, 16.6], [6.076, 6.092, 11.36], [7.464, 6.294, 12.973], [4.373, 9.401, 16.864], [7.202, 4.422, 17.802], [4.902, 2.545, 14.548], [5.366, 2.341, 11.979], [0.797, 4.932, 12.011], [8.905, 8.34, 16.79], [5.371, 1.9, 16.98], [7.912, 6.654, 17.901], [7.034, 8.159, 13.154], [0.987, 10.032, 16.766], [6.026, 3.938, 15.97], [3.63, 10.0, 12.443], [3.13, 9.641, 14.701]]}, "structure_after_r2SCAN": {"cell_angstrom": [10.5, 10.5, 28.0], "elements": "O Si Si O O Si Si O O Si O O Si O O O O O Si O O O O O O O O O Si O O Si O O O Si Si O O O Si O O O Si O O Si O O Si Si Si O Si O O O O Si O O Si Si Si O Si Si O O O O O O Hf O Hf Hf O O O O Hf Hf O Hf O O O O O O Hf Hf O O Hf Hf O O Hf O O Hf Hf O O O O Hf Hf O O Hf O O Hf O O O O O Hf O O Hf O Hf O Hf O O O O Hf O O O Hf O O O O Hf O O U O O O O O O O U O O U U O", "tags": "0111010000010110100011110101010100000000111101111010001110010101110110011122112221212211122212112211221222211112112111221212121112222212112211211111111111111111", "positions_angstrom": [[0.079, 10.281, 7.423], [9.851, 2.637, 10.037], [5.743, 6.219, 9.738], [0.66, 3.504, 9.534], [1.404, 2.57, 7.219], [6.988, 3.494, 8.826], [5.028, 10.358, 6.787], [2.867, 2.865, 5.109], [10.083, 4.404, 7.442], [9.795, 4.608, 5.831], [2.537, 8.238, 8.191], [8.447, 3.262, 9.512], [1.362, 2.436, 5.597], [9.188, 9.322, 14.406], [0.28, 1.329, 13.88], [9.0, 10.304, 5.263], [6.111, 7.825, 9.408], [5.268, 10.115, 8.366], [1.043, 3.939, 8.019], [8.203, 4.44, 5.48], [8.151, 9.466, 9.039], [8.168, 1.241, 13.253], [1.371, 4.629, 14.548], [0.249, 9.03, 9.68], [4.459, 1.349, 6.483], [9.659, 10.267, 11.865], [0.972, 0.906, 5.207], [10.252, 7.577, 11.834], [0.024, 10.211, 5.785], [9.529, 3.579, 19.103], [4.045, 9.175, 6.254], [5.37, 1.388, 10.566], [6.815, 3.069, 7.263], [0.403, 8.743, 5.264], [2.076, 5.134, 7.624], [9.358, 0.05, 8.475], [3.682, 5.298, 7.846], [0.218, 3.483, 5.07], [10.279, 6.094, 5.381], [7.656, 1.917, 5.144], [0.982, 6.492, 11.56], [1.606, 9.397, 11.877], [5.364, 10.444, 13.552], [0.532, 7.517, 15.537], [0.621, 7.326, 6.004], [4.226, 5.647, 9.357], [2.859, 1.43, 16.251], [6.5, 9.444, 9.324], [6.361, 0.022, 10.606], [2.228, 7.192, 5.793], [4.103, 2.646, 12.993], [4.264, 2.882, 5.955], [7.805, 0.562, 6.009], [8.265, 0.832, 7.554], [9.677, 1.23, 12.683], [5.919, 2.461, 9.498], [6.685, 5.1, 8.971], [6.435, 10.212, 6.004], [4.238, 3.925, 7.212], [9.469, 7.973, 15.207], [4.31, 6.599, 7.092], [1.354, 6.73, 9.998], [3.308, 7.849, 6.802], [1.92, 4.914, 13.058], [1.1, 7.872, 8.853], [9.953, 1.116, 9.5], [7.058, 3.302, 5.692], [0.139, 9.123, 11.334], [2.197, 6.527, 12.698], [5.545, 3.432, 5.075], [0.199, 7.421, 7.588], [9.931, 2.434, 11.638], [3.23, 3.65, 19.014], [6.831, 8.901, 18.249], [4.053, 3.744, 21.26], [0.172, 3.746, 22.734], [3.308, 5.645, 18.148], [8.099, 10.383, 17.399], [5.469, 5.499, 20.777], [2.939, 5.494, 20.972], [2.613, 0.242, 22.783], [4.328, 7.123, 19.047], [6.717, 1.993, 22.36], [4.641, 0.483, 15.391], [8.191, 5.494, 20.972], [6.718, 8.992, 22.361], [4.112, 0.247, 19.122], [1.363, 5.19, 18.161], [3.908, 0.689, 10.554], [7.863, 7.242, 22.784], [5.422, 3.747, 22.732], [5.466, 1.996, 20.775], [0.751, 5.512, 16.208], [1.468, 8.991, 22.362], [3.212, 3.981, 12.747], [9.348, 5.413, 16.835], [1.468, 5.492, 22.363], [4.055, 7.244, 21.262], [6.747, 10.417, 15.707], [9.387, 1.206, 16.415], [1.468, 1.993, 22.36], [0.172, 0.246, 22.734], [7.57, 1.586, 18.132], [9.305, 3.744, 21.26], [9.304, 7.245, 21.261], [0.171, 7.248, 22.736], [0.217, 1.997, 20.777], [8.867, 6.664, 14.466], [9.524, 10.307, 18.918], [0.955, 9.965, 18.764], [3.713, 1.885, 18.058], [2.94, 8.993, 20.972], [3.06, 1.371, 13.056], [0.777, 1.363, 15.775], [7.863, 0.242, 22.783], [0.461, 3.183, 16.866], [4.933, 8.973, 18.594], [6.07, 5.22, 14.315], [2.613, 7.24, 22.785], [2.94, 1.995, 20.971], [9.096, 7.068, 19.07], [8.19, 8.994, 20.972], [2.339, 8.579, 16.186], [2.614, 3.743, 22.786], [8.174, 4.716, 12.492], [9.304, 0.244, 21.259], [1.637, 1.376, 18.555], [8.651, 3.012, 17.334], [6.463, 6.572, 16.607], [4.053, 0.244, 21.26], [5.421, 0.248, 22.733], [0.219, 5.498, 20.778], [8.19, 1.995, 20.97], [5.421, 7.247, 22.736], [0.948, 3.294, 18.888], [0.218, 8.997, 20.776], [2.159, 8.513, 18.232], [4.22, 8.451, 11.738], [6.718, 5.492, 22.362], [5.468, 8.997, 20.778], [4.257, 4.523, 16.79], [7.648, 3.209, 15.478], [7.864, 3.742, 22.785], [7.377, 10.068, 13.847], [2.656, 6.55, 16.455], [6.04, 6.074, 11.315], [7.449, 6.285, 12.877], [4.278, 9.397, 16.745], [7.077, 4.355, 17.709], [4.796, 2.574, 14.462], [5.268, 2.342, 11.914], [0.685, 4.922, 11.934], [8.79, 8.27, 16.67], [5.278, 1.921, 16.878], [7.823, 6.607, 17.809], [6.979, 8.134, 13.09], [0.913, 10.022, 16.657], [5.934, 3.969, 15.861], [3.55, 9.996, 12.345], [3.049, 9.642, 14.582]]}, "run_times": ["melt and quench of 2 cells with the learned potential PET-MAD, 64 runs (160 atoms): 1,976 to 4,891 s each on 4 vCPUs (AMD EPYC, Intel Xeon).", "r²SCAN relaxation, 128 runs (160 atoms): 357 to 4,882 s each on 16 vCPUs (AMD EPYC, Intel Xeon).", "HSE06 single point, 4 runs (160 atoms): 571 to 777 s each on 16 vCPUs (AMD EPYC)."]}